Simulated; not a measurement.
{"fragment": "CH2OH", "formula": "CH3O", "covered_by": "C2H5*, 8 in the cell, or 5.9 a nm²", "face": "Ru(10-15)", "about": "Part of a network of reactions for the thermal atomic layer deposition of Ru on itself. The slab was cut from the crystal at rev-vdW-DF2's lattice (a = 2.711, c = 4.276 Å), and is 7.2 Å thick, with its lowest 50% of atoms held. It has narrow (0001) terraces, between steps of both close-packed sorts. In rev-vdW-DF2's tests of this slab with Cl, CO and an adatom, a finer k-mesh than the energies' moved an energy of adsorption by up to 0.01 eV (0.6%), a wider cell (where the site was the same) by 0.01 eV (0.6%), and more held layers by 0.13 eV (7.0%), where the percentages are of those energies' mean size.", "method": "Plane-wave PAW DFT in our DFT code. rev-vdW-DF2 made the structures and vibrations, from starts that learned potentials proposed, and r²SCAN+rVV10, optB88-vdW and RPBE are single points on those structures. optB88-vdW is close kin to rev-vdW-DF2, so their agreement shows little. RPBE has no dispersion, so it binds large fragments too weakly, to the slab and to each other. A star marks what is adsorbed. Energies are electronic, with no zero-point energy unless they say so. PET-MAD ran with D3 dispersion. The slab is Ru80, with its lowest 40 atoms held, in a cell of 1.35 nm² by 25 Å, with a dipole correction. Its k-mesh is 2×2 shifted for structures and 3×3 for energies, which are extrapolated from a Gaussian smearing of 0.2 eV. Each energy had a search for lower electronic states. rev-vdW-DF2's also tested for a magnet, and the other methods have spin only where it found one. In a bond or a structure the slab's atoms are marked (s) and the layer's (l), and z is from the slab's highest atom under the layer alone. Atoms count as bonded within 1.22 times the sum of their covalent radii plus 0.1 Å, and hollows of different stacking aren't told apart. Wavenumbers are with the slab held still, so by the reduced mass the stretch of a bond to one of its atoms is too low, by up to about half where that atom is much the lighter. The layer is held still too, so the stretch of a heavy atom's bond to one of its light atoms can be several times too low. The layer's copies are spectators, and whatever the equation names is added to them. Every structure has that same count, which stay whole on the slab but are arranged anew, and its energy is taken against the layer alone, as its own search arranged it, which needn't be the lowest way. What is added can squeeze the spectators into the rest of a small cell, which can cost more than on a wide face at this coverage. Only a metal atom that is added, bare or in a complex, may bond to spectators, and not if one of its ligands is their like. Any other bond to one counts as another species, and so as another step. Whether such a layer would form, or last at a process's temperature, isn't tested here.", "the_layer_alone_in_rev-vdW-DF2": {"copies_by_their_bonds": {"C to 2 Ru; H to 1 Ru": 3, "C to 1 Ru": 2, "C to 3 Ru; H to 1 Ru (×2)": 1, "C to 2 Ru": 1, "C to 3 Ru": 1}}, "known_errors": ["Against 9 binding energies of H, O and small molecules on Ru, Rh and Ir, derived from measurements, the mean absolute error was 0.33 eV (29% of the mean size) in rev-vdW-DF2, 0.49 (43%) in r²SCAN+rVV10, 0.33 (29%) in optB88-vdW and 0.29 (25%) in RPBE. In rev-vdW-DF2, all of them were too strong. RPBE's error is mostly that of NH₃ and two alkanes, which it binds too weakly or not at all. In rev-vdW-DF2, 7 differences between them of over 0.2 eV (0.61 on average) were 25% off, and 100% had the right sign. So rev-vdW-DF2 missed our pass mark (0.2 eV and 25%, with differences under 50% off and 85% right in sign). Trends between faces are barely tested. No measured case had a halogen, a precursor or a large ligand, or was on Mo or a compound.", "That check is of clean faces. Among spectators only two values were checked, water's binding among O on Ru and CO's barrier to burning among O on Rh (with 0.44 of a layer, against the measured 0.5), and the mean absolute error was 0.18 eV (20% of the mean size) in rev-vdW-DF2, 0.33 (37%) in r²SCAN+rVV10, 0.18 (21%) in optB88-vdW and 0.27 (30%) in RPBE. These are too few for a pass.", "A lower arrangement may exist. A fragment that is no step's reactant has seldom had such a start.", "Of 161 random states and tops on covered faces, a search twice as long from another seed found one lower by over 0.1 eV for 29 (18%), by 1.12 eV at most, and only a higher one for 25. It found one for 1 of the 2 that had none.", "In 14 random cases with no spin in the narrower cells, VASP's r²SCAN+rVV10 gave the saddles' heights over their two ends within 0.008 eV of this program's on average (1.0% of their mean size), and 0.04 eV at worst."], "search": "The learned potential PET-MAD relaxed 64 starts, and then 48 changes to the lowest. Some were set aside, as a spectator broke up (8 starts). Another learned potential relaxed the lowest again. DFT relaxed 5 of the proposed structures.", "reaction": "CH4(g) + H2O(g) → CH2OH* + 1.5 H2(g)", "its_energy_eV": {"covered": {"rev-vdW-DF2": 1.25, "r²SCAN+rVV10": 1.2, "optB88-vdW": 1.39, "RPBE": 2.7, "range": "1.50 eV, 92% of their mean size (0.19 eV without RPBE)", "signs": "agree"}, "clean": {"rev-vdW-DF2": 0.36, "r²SCAN+rVV10": 0.32, "optB88-vdW": 0.35, "RPBE": 1.15}}, "rise_from_the_clean_face_eV": {"rev-vdW-DF2": 0.89, "r²SCAN+rVV10": 0.89, "optB88-vdW": 1.05, "RPBE": 1.55, "range": "0.66 eV, 60% of their mean size (0.16 eV without RPBE)", "signs": "agree"}, "in_rev-vdW-DF2": {"bonded": "C to 1 Ru; O to 1 Ru", "bonded_on_the_clean_face": "C to 1 Ru; O to 1 Ru", "bonds_to_the_slab_Å": {"C1–Ru(s)": [2.11], "O4–Ru(s)": [2.38]}, "own_bonds_Å": {"C1–H2": 1.1, "C1–H3": 1.1, "C1–O4": 1.45, "O4–H5": 1.01}, "bader_charge_e": -0.28, "bader_charges_e": {"C1": 0.24, "H2": 0.01, "H3": 0.01, "O4": -1.04, "H5": 0.5}, "work_function_eV": {"the_layer_alone": 3.86, "with_it": 3.66}, "wavenumbers_cm-1": "124 195 205 248 480 626 685 857 1069 1126 1290 1389 2931 2953 3023", "to_the_nearest_spectators_Å": ["H3–H(l) 2.37", "H2–C(l) 2.46", "O4–C(l) 2.92"], "structure_Å": "C1 0.00 0.00 1.35; H2 0.52 0.12 2.31; H3 -0.94 0.57 1.34; O4 -0.29 -1.42 1.24; H5 -1.04 -1.51 0.57; Ru(s) 1.24 0.53 -0.28; Ru(s) 1.39 -2.22 -0.24; H(l) -3.08 1.49 0.88; C(l) 2.92 0.65 2.47; C(l) 0.97 -3.58 2.76"}, "run_times": ["a search for a fragment's layers with the learned potential PET-MAD (178 atoms): 8,970 s on 16 vCPUs (AMD EPYC).", "anneals by molecular dynamics, and relaxations with a learned potential, and not DFT (136 atoms): 132 s on one shared H100.", "relaxations with a learned potential, and not DFT, 2 runs (136 to 141 atoms): 2 to 3 s each on one shared H100.", "rev-vdW-DF2 relaxation of a slab in our DFT code, 10 runs (136 to 141 atoms): 199 to 546 s each on 16 vCPUs (AMD EPYC, Intel Xeon).", "rev-vdW-DF2 single point on a slab in our DFT code, with a search for lower electronic states, 3 runs (136 to 141 atoms): 41 to 599 s each on 16 vCPUs (AMD EPYC).", "a search for a fragment's poses with the learned potential PET-MAD (85 atoms): 248 s on 16 vCPUs (Intel Xeon).", "a search for a fragment's poses among spectators with the learned potential PET-MAD (141 atoms): 1,320 s on 16 vCPUs (Intel Xeon).", "r²SCAN+rVV10 single point on a slab in our DFT code, with a search for lower electronic states, 2 runs (136 to 141 atoms): 219 to 304 s each on 16 vCPUs (AMD EPYC).", "optB88-vdW single point on a slab in our DFT code, with a search for lower electronic states, 2 runs (136 to 141 atoms): 66 to 87 s each on 16 vCPUs (AMD EPYC).", "RPBE single point on a slab in our DFT code, with a search for lower electronic states, 2 runs (136 to 141 atoms): 96 to 179 s each on 16 vCPUs (AMD EPYC, Intel Xeon).", "rev-vdW-DF2 force constants of an adsorbate by finite differences in our DFT code (141 atoms): 2,385 s on 16 vCPUs (Intel Xeon)."]}